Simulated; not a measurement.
{"formula": "AlOF", "space_group": "P4_12_12", "property": "spin–orbit splittings at the band edges", "method": {"name": "r²SCAN with spin–orbit coupling", "program": "dft", "known_error": "In our tests on 11 semiconductors with no atom heavier than tellurium, r²SCAN's split-off energies were typically 5% under the measured ones (in Carrier and Wei, arXiv:cond-mat/0403409), while its gaps are usually too narrow, and its spin splittings have had only one test against measurement (Sakano et al., arXiv:1205.3005)."}, "notes": ["The bands, and so the gap, were made self-consistent with spin–orbit coupling, with no atom moved.", "The remaining notes are on the crystal's structure and ground state.", "The gap in r²SCAN is typically 20 to 30% too narrow, by our tests."], "caution": "The crystal's structure or ground state is in some doubt; see the notes after the results.", "structure": {"cell": {"a": 4.78, "c": 5.314}, "sites": [["Al", "4a", 0.0677, 0.0677, 0], ["O", "4a", 0.3295, 0.3295, 0], ["F", "4a", 0.6787, 0.6787, 0]], "relaxed_in": "r²SCAN", "starting_structure": "a calculated one from the Open Quantum Materials Database"}, "values": {"r²SCAN_gap_without_the_coupling_eV": 5.99, "r²SCAN_gap_with_the_coupling_eV": 5.99, "valence_top_at": "Γ", "conduction_bottom_at": "Γ", "valence_spin_splitting_meV": 0, "valence_spin_splitting_coefficient_α_eV_Å": "under 0.05", "conduction_spin_splitting_meV": 0, "conduction_spin_splitting_coefficient_α_eV_Å": "under 0.05"}, "ground_state": {"method": "r²SCAN", "program": "dft", "energy_above_hull_meV_per_atom": 61, "magnetic_order": "none"}, "notes_on_the_results": {"notes": ["Without the coupling, neither edge is a threefold level that lies clear of the other bands, so no split-off energy is given.", "Spins at the valence edge: the band's two branches lie within 1 meV of each other. Near Γ they have no splitting that is linear in k, or one with a coefficient under 0.05 eV Å.", "Spins at the conduction edge: the band's two branches lie within 1 meV of each other. Near Γ they have no splitting that is linear in k, or one with a coefficient under 0.05 eV Å.", "The remaining notes are on the crystal's structure and ground state.", "Another structure of this formula, one from the Materials Project in space group Pnma, lies 27 meV per atom below the crystal."]}, "run_times": {"this_property": ["r²SCAN+SOC single point with band energies (12 atoms, 5×5×5 k-mesh, with a search for the band edges over many further k-points): 11 s on 16 vCPUs (AMD EPYC)."]}}